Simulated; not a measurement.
{"formula": "Na2LaCeSn2", "space_group": "P-6m2", "property": "plasma frequency and Fermi velocity", "method": {"name": "r²SCAN", "program": "The DFT code and BoltzTraP2 26.3.1", "known_error": "In our tests on 28 metals, its plasma frequencies missed the measured ones by 13% in the median and were mostly too high, most of all in the magnets Fe and FeSn, at 1.7 and 2.6 times the measured."}, "notes": ["BoltzTraP2 interpolated the bands from 164 irreducible k-points. The sums over the Fermi surface are at 300 K, without spin–orbit coupling. The plasma frequency is Drude's, unscreened. All electrons are taken to have one mean free path λ, which isn't calculated. Correlations that make electrons heavier are left out.", "These are the figures of the magnetic order that is given, and can change much with that order.", "Where Ce's 4f states lie at the Fermi level, their correlation can make the real velocity and plasma frequency far lower.", "The remaining notes are on the crystal's structure and ground state.", "r²SCAN leaves the 4f electron of trivalent Ce at the Fermi level, which can make an insulator a metal. A partly filled 4f shell has several states in r²SCAN, and a calculation can end in one that is up to 0.1 eV per atom above the lowest.", "r²SCAN can give a metal moments that are too large, or that the real one lacks, and can choose the wrong order."], "caution": "The crystal's structure or ground state is in some doubt; see the notes after the results.", "values": {"plasma_frequency_eV": 1.53, "rms_fermi_velocity_1e5_m_per_s": 4.9, "resistivity_times_mean_free_path_1e-16_ohm_m2": 106, "lowest_plasma_frequency_eV": 1.04, "highest_plasma_frequency_eV": 2.2, "resistivity_times_mean_free_path_along_best_axis_1e-16_ohm_m2": 56.8, "resistivity_times_mean_free_path_along_worst_axis_1e-16_ohm_m2": 186}, "structure": {"cell": {"a": 5.588, "c": 6.693}, "sites": [["Na", "2g", 0, 0, 0.2518], ["La", "1c", "1/3", "2/3", 0], ["Ce", "1f", "2/3", "1/3", 0.5], ["Sn", "1d", "1/3", "2/3", 0.5], ["Sn", "1e", "2/3", "1/3", 0]], "relaxed_in": "r²SCAN", "starting_structure": "a calculated one from the Open Quantum Materials Database"}, "ground_state": {"method": "r²SCAN", "program": "dft", "energy_above_hull_meV_per_atom": 1, "magnetic_order": "antiferromagnetic", "kind_of_order_is_decided_in_this_method": false}, "notes_on_the_results": {"notes": ["The plasma frequency is 1.04 eV in the ab plane and 2.20 along c, with a root mean square of 1.53. On their own k-mesh, these sums have 0.11 states per eV and atom at the Fermi level.", "The resistivity times λ is 186 × 10⁻¹⁶ Ω m² in the ab plane and 56.8 along c, with a harmonic mean of 106.", "The remaining notes are on the crystal's structure and ground state.", "The magnetic order is undecided, since the lowest states are too close to rank with confidence.", "The search for the ground state has two passes, and its times and messages cover both. That descent is used where it ends clearly lower. The competing phases had no such descent, so a magnetic one may have a lower state too, which would raise the crystal against it.", "The filling of the orbitals can lower the symmetry, and so split sites and k-points that would be equivalent. The space group, polarity and names of k-points here are those of the structure with any slight distortion averaged out. To within 0.01 Å, the relaxed atoms themselves have the space group P3m1."]}, "run_times": {"this_property": ["r²SCAN single point with band energies (12 atoms, 432 k-points, bands at 69 k-points, spin-polarised): 20 min on 4 vCPUs (Intel Xeon).", "r²SCAN single point with band energies, 2 runs (12 atoms, 432 k-points, spin-polarised): 5.0 min (bands at 164 k-points) and 6.8 min (bands at 320 k-points) on 16 vCPUs (Intel Xeon).", "r²SCAN search for the lowest filling of the orbitals with band energies, 3 runs (12 atoms, 432 k-points, spin-polarised): from 6.4 min (bands at 69 k-points) to 10 min (bands at 320 k-points) on 16 vCPUs (Intel Xeon), summing to 25 min.", "BoltzTraP2, band interpolation and Boltzmann transport, 2 runs (12 atoms, 10 bands): 3 s (69 irreducible k-points) and 4 s (164 irreducible k-points) on 4 vCPUs (AMD EPYC).", "Together these used 11 vCPU-hours."]}}